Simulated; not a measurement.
{"material": "amorphous SiO₂/largely crystalline HfO₂ with an oxide layer of 50% Cs and 50% Sc", "family": "dipole layers between amorphous silica and largely crystalline hafnia", "design": {"dopant": "Cs", "codopant": "Sc", "share": 50}, "added_cations_1e14_per_cm2": {"Cs": 3.63, "Sc": 3.63}, "method": "Learned potentials made this structure. NEP89 quenched the two films, and PET-MAD relaxed them, and then, with every mass set to 25 u, melted the middle of the stack at 5000 K, held it at 3200 K for 4.5 ps, cooled it to 1400 K in 9 ps and then to 100 K, and relaxed it. r²SCAN at 500 eV (PAW, Γ point, dipole correction) then relaxed it for up to 12 steps, towards 0.12 eV/Å. Atoms tagged 0 stayed where the potentials put them, and those tagged 2 moved as one body. The undoped stacks' and crystalline oxides' values were calculated beforehand in the DFT code, with the same PAW files. A threshold shift is the vacuum step of a blank, which is the same stack with a layer of HfO₂, less this stack's.", "check_against_measurements": "This method missed its check: for six elements, differences between mean shifts were 0.32 V off, where 0.25 was allowed and predicting no change gives 0.44. That supports a large change's direction, and not its size. The other quantities are unchecked. No measured shift was compared for Cs. Measured with Sc alone, in other stacks: −0.05 V for a whole film of its oxide, with fixed charge taken out (Adachi et al., ECS Transactions 11(4), 157, 2007).", "limits": "There is no silicon channel, gate metal or fixed charge, and the layer was put at the interface by hand. The potentials have no explicit long-range electrostatics. PET-MAD's energies favour large dipoles more than r²SCAN's do, so it probably exaggerates differences between layers. The slab's free faces can set its gap. The melt's height is fixed by an assumed volume for each oxide, which the added thickness mostly repeats.", "note": "This is one small glass. Its step scatters from glass to glass by 0.6 to 1.2 V, depending on the layer, so only the mean of many is a prediction. A state's shares are as the DFT code divides it among the atoms, and another division would give other shares.", "zero_of_the_shifts": "The blank only adds HfO₂ to HfO₂, which should shift nothing, yet its vacuum step lies 0.26 ± 0.05 V from that of the stack with no layer, for an unknown cause. So the zero of these shifts is unsure by about that much, and those from the blank were mostly more negative than the measured ones.", "threshold_shift_of_all_cells_V": {"mean": -1.004, "standard_error": 0.094, "cells": 127, "mean_from_the_stack_with_no_layer": -0.738}, "r2SCAN": {"vacuum_step_hafnia_less_silica_eV": -0.823, "slab_gap_eV": 3.928, "highest_filled_state_shares": {"O": 0.94, "Si": 0.0, "Hf": 0.05, "Sc": 0.0, "Cs": 0.0}, "lowest_empty_state_shares": {"O": 0.48, "Si": 0.0, "Hf": 0.52, "Sc": 0.0, "Cs": 0.0}, "threshold_shift_V": -0.867, "largest_force_left_eV_per_angstrom": 0.136, "dopants": {"Cs": {"effective_coordination_number": 6.52, "oxygen_bond_angstrom": 3.105, "share_of_its_oxygens_on_Si": 0.48, "share_of_its_oxygens_on_Hf": 0.57}, "Sc": {"effective_coordination_number": 4.01, "oxygen_bond_angstrom": 2.003, "share_of_its_oxygens_on_Si": 0.44, "share_of_its_oxygens_on_Hf": 0.62}}, "Si_O_Si_bridges": 44, "oxygens_on_one_Si": 8, "O_O_bonds": 0}, "structure_from_the_learned_potentials": {"cell_angstrom": [10.5, 10.5, 30.0], "elements": "O O O O O O O O O Si O O Si Si O Si Si Si O O O O O O O Si O O O O O Si O O O O O O O O O O Si Si Si O Si O O O Si O O O Si Si O O Si Si Si O Si O Si Si O O Si O Si Si O Hf O O O O O O O Hf Hf O O O Hf Hf O Hf O O O Hf Hf O Hf O O O Hf O O O O O O Hf O O O O Hf O O Hf O Hf Hf O O O O Hf O Hf O O O O O Hf O Hf Hf O Hf Hf O Hf O Hf O O O O Sc Cs Cs Sc O O O Sc O Cs O Sc O Cs", "tags": "1001000100101011101011011101100011011110001100100000001011101111101100002221211212211121211222111111121212112122211111221221121112222212212221221111111111111111", "positions_angstrom": [[2.578, 2.723, 10.272], [7.977, 2.748, 7.081], [0.426, 9.484, 7.663], [4.946, 8.406, 12.791], [2.584, 2.646, 5.953], [4.185, 0.449, 6.415], [9.515, 9.741, 5.477], [1.608, 5.722, 10.068], [2.039, 4.202, 7.98], [7.746, 1.691, 8.276], [0.297, 9.449, 12.323], [6.371, 1.012, 7.82], [2.495, 1.236, 9.674], [0.568, 9.525, 6.037], [8.636, 3.11, 14.072], [5.282, 5.112, 9.944], [1.812, 5.726, 11.659], [9.56, 9.828, 8.451], [6.04, 10.306, 10.863], [1.297, 8.131, 5.54], [8.614, 5.915, 10.434], [3.968, 0.607, 9.863], [8.597, 4.931, 5.84], [8.83, 7.876, 12.067], [7.487, 1.899, 9.92], [3.489, 3.193, 11.537], [0.085, 3.268, 6.452], [8.375, 5.547, 13.103], [5.419, 6.367, 11.011], [8.351, 9.051, 7.696], [9.152, 0.88, 8.281], [5.559, 10.349, 7.073], [3.966, 2.09, 12.568], [0.293, 6.03, 12.182], [2.138, 6.81, 7.715], [1.428, 0.397, 10.528], [9.699, 9.127, 9.882], [6.839, 1.613, 12.64], [2.514, 4.363, 12.218], [9.245, 4.48, 8.423], [2.243, 1.184, 8.106], [7.773, 6.522, 7.791], [9.186, 6.29, 11.912], [4.369, 7.514, 11.62], [9.147, 3.828, 6.915], [1.614, 5.299, 5.657], [7.575, 1.805, 14.142], [8.038, 7.598, 5.454], [1.598, 0.23, 5.704], [6.657, 4.666, 9.05], [1.607, 3.85, 6.461], [4.051, 5.562, 8.973], [10.165, 6.702, 6.82], [6.602, 9.758, 5.933], [7.234, 0.914, 11.199], [1.216, 6.734, 6.38], [0.759, 1.509, 12.854], [7.256, 4.889, 15.505], [4.848, 9.78, 9.809], [2.69, 1.112, 6.536], [8.546, 4.726, 14.53], [2.912, 6.856, 12.073], [9.459, 9.246, 11.468], [4.054, 8.518, 10.378], [1.362, 0.198, 12.168], [8.066, 5.465, 8.971], [4.833, 3.865, 10.863], [8.512, 0.037, 11.605], [8.619, 6.443, 6.418], [5.19, 9.317, 8.304], [2.451, 5.576, 8.728], [8.099, 9.102, 6.084], [5.525, 3.931, 22.729], [4.055, 7.432, 24.116], [2.76, 2.185, 24.491], [6.292, 1.777, 18.026], [5.202, 9.182, 24.542], [1.552, 3.901, 18.449], [6.626, 5.558, 20.883], [8.055, 3.933, 22.539], [0.352, 6.38, 17.754], [6.642, 5.682, 23.02], [1.391, 2.185, 23.016], [6.477, 2.083, 20.843], [0.874, 2.864, 15.993], [7.634, 7.076, 18.336], [1.392, 9.184, 23.014], [0.094, 4.439, 17.084], [10.453, 2.182, 24.543], [6.411, 0.436, 19.518], [9.485, 5.975, 20.3], [2.761, 9.186, 24.489], [2.759, 5.688, 24.49], [4.055, 0.432, 24.119], [2.321, 3.823, 20.211], [8.51, 0.622, 19.445], [5.607, 3.782, 20.184], [2.571, 7.812, 19.195], [5.964, 4.394, 18.319], [0.915, 0.281, 15.622], [9.282, 10.155, 20.838], [2.805, 7.434, 22.532], [1.247, 9.55, 20.94], [5.2, 5.681, 24.542], [4.366, 10.233, 19.822], [8.01, 5.684, 24.495], [4.635, 7.342, 16.874], [2.03, 1.345, 16.838], [0.275, 3.934, 22.73], [1.62, 0.696, 18.645], [0.276, 7.434, 22.729], [10.454, 9.183, 24.542], [9.306, 7.433, 24.122], [5.341, 10.46, 14.65], [3.886, 2.572, 20.029], [7.9, 7.111, 20.272], [5.187, 7.543, 19.553], [5.213, 0.818, 16.407], [4.054, 3.931, 24.12], [8.055, 0.433, 22.537], [9.587, 8.481, 19.848], [8.012, 2.185, 24.496], [8.057, 7.432, 22.537], [2.563, 0.535, 20.341], [1.692, 5.828, 20.836], [6.643, 2.184, 23.022], [7.27, 9.258, 20.835], [1.416, 2.161, 20.954], [4.022, 5.103, 20.236], [2.805, 0.434, 22.533], [5.527, 0.434, 22.729], [9.308, 0.432, 24.12], [0.276, 0.433, 22.725], [1.39, 5.685, 23.016], [3.618, 6.97, 20.628], [5.202, 2.182, 24.546], [6.643, 9.183, 23.019], [4.165, 8.825, 18.108], [5.529, 7.432, 22.728], [9.305, 3.933, 24.123], [8.011, 9.186, 24.494], [0.482, 6.998, 19.564], [2.803, 3.934, 22.535], [10.452, 5.684, 24.544], [8.599, 0.649, 14.561], [6.555, 2.192, 15.356], [7.168, 3.397, 17.027], [9.208, 9.398, 17.033], [4.197, 4.439, 14.776], [10.426, 1.638, 14.585], [9.913, 5.143, 15.256], [3.453, 10.172, 16.834], [3.793, 2.184, 16.404], [5.904, 6.378, 18.01], [8.966, 3.591, 17.629], [6.911, 7.957, 14.638], [2.714, 10.135, 12.8], [4.589, 0.108, 12.898], [5.963, 9.8, 17.774], [2.017, 8.125, 14.835]]}, "structure_after_r2SCAN": {"cell_angstrom": [10.5, 10.5, 30.0], "elements": "O O O O O O O O O Si O O Si Si O Si Si Si O O O O O O O Si O O O O O Si O O O O O O O O O O Si Si Si O Si O O O Si O O O Si Si O O Si Si Si O Si O Si Si O O Si O Si Si O Hf O O O O O O O Hf Hf O O O Hf Hf O Hf O O O Hf Hf O Hf O O O Hf O O O O O O Hf O O O O Hf O O Hf O Hf Hf O O O O Hf O Hf O O O O O Hf O Hf Hf O Hf Hf O Hf O Hf O O O O Sc Cs Cs Sc O O O Sc O Cs O Sc O Cs", "tags": "1001000100101011101011011101100011011110001100100000001011101111101100002221211212211121211222111111121212112122211111221221121112222212212221221111111111111111", "positions_angstrom": [[2.557, 2.701, 10.273], [7.977, 2.748, 7.081], [0.426, 9.484, 7.663], [4.951, 8.401, 12.776], [2.584, 2.646, 5.953], [4.185, 0.449, 6.415], [9.515, 9.741, 5.477], [1.596, 5.721, 10.058], [2.039, 4.202, 7.98], [7.746, 1.691, 8.276], [0.272, 9.487, 12.332], [6.371, 1.012, 7.82], [2.493, 1.22, 9.67], [0.568, 9.525, 6.037], [8.607, 3.227, 14.104], [5.28, 5.109, 9.941], [1.801, 5.728, 11.648], [9.56, 9.828, 8.451], [6.042, 10.32, 10.849], [1.297, 8.131, 5.54], [8.608, 5.9, 10.44], [3.968, 0.604, 9.87], [8.597, 4.931, 5.84], [8.836, 7.889, 12.026], [7.486, 1.922, 9.906], [3.474, 3.19, 11.523], [0.085, 3.268, 6.452], [8.341, 5.622, 13.12], [5.416, 6.363, 11.006], [8.351, 9.051, 7.696], [9.152, 0.88, 8.281], [5.559, 10.349, 7.073], [3.97, 2.104, 12.558], [0.279, 6.014, 12.178], [2.138, 6.81, 7.715], [1.416, 0.35, 10.474], [9.716, 9.112, 9.87], [6.884, 1.679, 12.593], [2.495, 4.36, 12.195], [9.245, 4.48, 8.423], [2.243, 1.184, 8.106], [7.773, 6.522, 7.791], [9.178, 6.302, 11.909], [4.37, 7.51, 11.611], [9.147, 3.828, 6.915], [1.614, 5.299, 5.657], [7.625, 1.862, 14.083], [8.038, 7.598, 5.454], [1.598, 0.23, 5.704], [6.657, 4.666, 9.05], [1.607, 3.85, 6.461], [4.051, 5.562, 8.973], [10.165, 6.702, 6.82], [6.602, 9.758, 5.933], [7.234, 0.933, 11.176], [1.216, 6.734, 6.38], [0.802, 1.569, 12.733], [7.228, 5.002, 15.557], [4.846, 9.776, 9.81], [2.69, 1.112, 6.536], [8.523, 4.834, 14.559], [2.907, 6.856, 12.049], [9.464, 9.26, 11.447], [4.052, 8.511, 10.366], [1.356, 0.207, 12.12], [8.066, 5.465, 8.971], [4.815, 3.856, 10.84], [8.499, 0.035, 11.563], [8.619, 6.443, 6.418], [5.19, 9.317, 8.304], [2.451, 5.576, 8.728], [8.099, 9.102, 6.084], [5.651, 3.597, 22.454], [4.181, 7.097, 23.841], [2.886, 1.85, 24.216], [6.283, 1.757, 18.048], [5.328, 8.847, 24.266], [1.613, 3.348, 18.195], [6.722, 5.222, 20.618], [8.18, 3.598, 22.264], [0.738, 6.218, 17.729], [6.768, 5.347, 22.744], [1.517, 1.85, 22.741], [6.592, 1.814, 20.639], [1.048, 3.053, 15.7], [7.907, 6.88, 17.967], [1.518, 8.849, 22.739], [0.21, 4.396, 16.973], [10.579, 1.847, 24.268], [6.53, 0.16, 19.404], [9.617, 5.76, 20.009], [2.886, 8.852, 24.213], [2.884, 5.353, 24.215], [4.181, 0.097, 23.844], [2.426, 3.49, 19.992], [8.624, 0.389, 19.241], [5.727, 3.45, 19.782], [2.898, 7.565, 19.064], [6.104, 4.346, 18.028], [1.026, 0.451, 15.566], [9.413, 9.898, 20.604], [2.931, 7.099, 22.256], [1.334, 9.134, 20.648], [5.326, 5.346, 24.266], [4.543, 9.911, 19.69], [8.135, 5.35, 24.22], [4.834, 7.268, 16.487], [2.052, 1.52, 16.866], [0.401, 3.6, 22.454], [1.617, 0.416, 18.471], [0.402, 7.099, 22.453], [10.579, 8.849, 24.266], [9.432, 7.098, 23.846], [5.297, 10.479, 14.584], [3.954, 2.216, 19.739], [7.962, 6.823, 19.922], [5.495, 7.179, 19.175], [5.209, 0.755, 16.375], [4.18, 3.596, 23.844], [8.181, 0.099, 22.262], [9.625, 8.236, 19.625], [8.137, 1.851, 24.221], [8.182, 7.098, 22.262], [2.682, 0.19, 20.07], [1.841, 5.493, 20.592], [6.768, 1.849, 22.746], [7.339, 8.976, 20.576], [1.54, 1.814, 20.708], [4.129, 4.73, 19.909], [2.931, 0.099, 22.258], [5.653, 0.099, 22.454], [9.434, 0.097, 23.845], [0.402, 0.099, 22.45], [1.516, 5.35, 22.74], [3.992, 6.616, 20.363], [5.328, 1.848, 24.271], [6.769, 8.848, 22.744], [4.422, 8.572, 17.913], [5.655, 7.098, 22.453], [9.431, 3.598, 23.848], [8.137, 8.851, 24.219], [0.68, 6.875, 19.544], [2.928, 3.599, 22.26], [10.578, 5.349, 24.269], [8.69, 0.732, 14.452], [6.575, 2.149, 15.289], [7.289, 3.186, 16.925], [9.554, 9.282, 16.878], [4.116, 4.437, 14.763], [10.531, 1.737, 14.495], [9.877, 5.274, 15.281], [3.578, 10.105, 16.895], [3.845, 2.169, 16.345], [6.307, 6.161, 17.245], [9.12, 3.409, 17.394], [7.088, 8.241, 14.48], [2.708, 10.132, 12.729], [4.575, 0.127, 12.834], [6.154, 9.712, 17.583], [2.229, 8.207, 14.821]]}, "run_times": ["melt and quench of 2 cells with the learned potential PET-MAD, 64 runs (160 atoms): 2,066 to 4,854 s each on 4 vCPUs (AMD EPYC, Intel Xeon).", "r²SCAN relaxation, 127 runs (160 atoms): 124 to 1,353 s each on 16 vCPUs (AMD EPYC, Intel Xeon).", "HSE06 single point, 4 runs (160 atoms): 469 to 1,361 s each on 16 vCPUs (AMD EPYC, Intel Xeon)."]}